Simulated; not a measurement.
{"formula": "YCu3Rh4O12", "space_group": "Im-3", "property": "electric field gradients and quadrupole couplings", "method": {"name": "r²SCAN+U (U = 3 eV on Cu)", "program": "dft", "known_error": "In our tests on 74 crystals, none a known magnet or with a U, 83 quadrupole couplings lay typically 10% from the measured ones, but small ones can be far off, and in four salts with nearly degenerate d orbitals Fe's Mössbauer splittings were mostly 1.6 to 3 times too large."}, "notes": ["The gradients are for atoms at rest. Vzz is the tensor's principal value of largest size. A coupling is the size of eQVzz/h, for the isotope's tabulated quadrupole moment Q (Stone, IAEA, INDC(NDS)-0833, 2021).", "The gradients are those of the magnetic state, whose order, uneven filling of the orbitals or slight distortion can give a site a gradient or an asymmetry that the structure's symmetry forbids. Where it makes a site's atoms differ, the largest is given. An NQR line leaves out the hyperfine field of that order, which would split it.", "The remaining notes are on the crystal's structure and ground state.", "r²SCAN+U can choose the wrong magnetic order, or give one to a crystal that really has none."], "caution": "Some of these results are doubtful; see the notes after them.", "structure": {"cell": {"a": 7.438}, "sites": [["Y", "2a", 0, 0, 0], ["Cu", "6b", 0, 0.5, 0.5], ["Rh", "8c", 0.25, 0.25, 0.25], ["O", "24g", 0, 0.1702, 0.3014]], "relaxed_in": "r²SCAN+U (U = 3 eV on Cu)", "starting_structure": "a calculated one from the Alexandria database"}, "values": {"sites": {"Y": {"Vzz_1e21_V_per_m2": 0.0}, "Cu": {"Vzz_1e21_V_per_m2": -6.29, "asymmetry": 0.57, "Vzz_axis": "along ⟨100⟩", "isotope": "63Cu", "quadrupole_coupling_size_MHz": 33.4, "highest_NQR_line_MHz": 17.6}, "Rh": {"Vzz_1e21_V_per_m2": 8.13, "asymmetry": 0.0}, "O": {"Vzz_1e21_V_per_m2": 8.35, "asymmetry": 0.79, "isotope": "17O", "quadrupole_coupling_size_MHz": 5.17, "highest_NQR_line_MHz": 1.42}}}, "ground_state": {"method": "r²SCAN+U", "program": "dft", "energy_above_hull_meV_per_atom": 44, "magnetic_order": "ferromagnetic", "kind_of_order_is_decided_in_this_method": false}, "notes_on_the_results": {"notes": ["By Löwdin's projections, Cu's d orbitals hold 9.33 electrons, and dxy + dx²−y² − (dxz + dyz)/2 − dz² is −0.57, with z along the axis of Vzz. These counts move charge from anions to cations, so they compare only between sites with like neighbours, and to about 0.03 electron. A positive imbalance makes Vzz more positive, but uneven p orbitals, which aren't counted, often outweigh it.", "At Rh and O, a coarser mesh of k-points may change the gradient by up to a quarter, or by 0.04 × 10²¹ V/m² where it is small.", "The remaining notes are on the crystal's structure and ground state.", "The magnetic order is undecided, since the lowest states are too close to rank with confidence.", "The Rh ions lie on a symmetry axis and, by a rough count from the net moment, may have their d level partly filled, and no run started from a Jahn–Teller distortion that alternates from ion to ion. So r²SCAN+U could have missed a gap that needs such a distortion, or an order of the orbitals or charges.", "The electrons with a U may settle in several states, and this is the lowest that a search found in this cell.", "The ground state's Fermi level lies about 0.6 eV below a gap of about 0.5 eV, with 3 holes between them for every 20 atoms.", "The crystal comes out as a metal with its U, which suits insulators: a U favours moments, and an order of charges or orbitals that would open a gap can be missed.", "The ground state leaves out spin–orbit coupling, which is strong on Rh, and can change or remove the moments, and with them the order and any gap."]}, "run_times": {"this_property": ["r²SCAN+U single point with electric field gradients, 2 runs (20 atoms, spin-polarised): 40 s (8×8×8 k-mesh) and 54 s (864 k-points) on 16 vCPUs (Intel Xeon).", "r²SCAN+U single point (20 atoms, 8×8×8 k-mesh, spin-polarised): 50 s on 16 vCPUs (Intel Xeon).", "Together these used 38 vCPU-minutes."]}}